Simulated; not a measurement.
{"formula": "SrAgF4", "space_group": "C2/m", "property": "band gap", "method": {"name": "HSE06, without phonons or spin–orbit coupling", "program": "dft", "known_error": "We have no test on such magnets, and in our tests on 44 magnetic insulators of 3d metals HSE06 missed the measured gap by 0.7 eV on average."}, "notes": ["Whether the gap is direct is judged in the zone of the magnetic cell, which is twice as large as the crystal's primitive cell and folds its bands.", "The remaining notes are on the crystal's structure and ground state.", "r²SCAN can choose the wrong magnetic order, or give one to a crystal that really has none."], "caution": "The crystal's structure or ground state is in some doubt; see the notes after the results.", "values": {"band_gap_eV": 3.06, "gap_type": "indirect", "least_direct_gap_eV": 3.16, "sizes_of_the_largest_moments_within_atomic_spheres_μB": {"Ag": 0.62}}, "structure": {"cell": {"a": 5.868, "b": 5.796, "c": 5.549, "beta": 99.98}, "sites": [["Ag", "2a", 0, 0, 0], ["Sr", "2d", 0, 0.5, 0.5], ["F", "8j", 0.1891, 0.2379, 0.2428]], "relaxed_in": "r²SCAN", "starting_structure": "a calculated one from the Alexandria database"}, "ground_state": {"method": "r²SCAN", "program": "dft", "energy_above_hull_meV_per_atom": 26, "band_gap_eV": 1.31, "magnetic_order": "antiferromagnetic"}, "notes_on_the_results": {"notes": ["The remaining notes are on the crystal's structure and ground state.", "The crystal lies 26 meV per atom above another structure of this formula, one built by analogy with a form of SrCuF₄, in space group I4/mcm."]}, "run_times": {"this_property": ["HSE06 single point with band energies (12 atoms, 40 k-points, bands at 7 k-points, spin-polarised): 27 s on 16 vCPUs (AMD EPYC)."]}}